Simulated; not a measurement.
{"formula": "SrIn2Se4", "space_group": "Cccm", "property": "electric field gradients and quadrupole couplings", "method": {"name": "r²SCAN+rVV10", "program": "dft", "known_error": "In our tests on 74 crystals, 83 quadrupole couplings of various elements lay typically 10% from the measured ones, and within 25% four times in five, though small ones can be far off."}, "notes": ["The gradients are for atoms at rest. Vzz is the tensor's principal value of largest size. A coupling is the size of eQVzz/h, for the isotope's tabulated quadrupole moment Q (Stone, IAEA, INDC(NDS)-0833, 2021). A site's number counts its element's sites in the structure's order.", "Spin–orbit coupling is left out, which can move the gradients at and beside In. In our tests it moved some heavy elements' by next to nothing, and Bi's in Bi₂Se₃ by over half.", "The remaining notes are on the crystal's structure and ground state.", "The gap in r²SCAN+rVV10 is typically 20 to 30% too narrow, by our tests."], "caution": "Some of these results are doubtful; see the notes after them.", "values": {"sites": {"Sr": {"Vzz_1e21_V_per_m2": -2.19, "asymmetry": 0.81, "isotope": "87Sr", "quadrupole_coupling_size_MHz": 16.1, "highest_NQR_line_MHz": 2.54}, "In": {"Vzz_1e21_V_per_m2": -7.24, "asymmetry": 0.64, "Vzz_axis": "at 17° to its shortest bond (to Se)", "isotope": "115In", "quadrupole_coupling_size_MHz": 135, "highest_NQR_line_MHz": 21.8}, "Se1": {"Vzz_1e21_V_per_m2": -21.6, "asymmetry": 0.24}, "Se2": {"Vzz_1e21_V_per_m2": -21.4, "asymmetry": 0.53}}}, "structure": {"cell": {"a": 6.765, "b": 10.898, "c": 11.023}, "sites": [["Sr", "4a", 0, 0, 0.25], ["In", "8l", 0.003, 0.2725, 0], ["Se", "8k", 0.25, 0.25, 0.1805], ["Se", "8l", 0.2209, 0.9293, 0]], "relaxed_in": "r²SCAN+rVV10", "starting_structure": "a calculated one from the Alexandria database"}, "ground_state": {"method": "r²SCAN+rVV10", "program": "dft", "energy_above_hull_meV_per_atom": 9, "magnetic_order": "none"}, "notes_on_the_results": {"notes": ["By Löwdin's projections, In's p orbital along the axis of Vzz holds 0.54 electrons, and the two across it 0.51 each on average. These counts move charge from anions to cations, so they compare only between sites with like neighbours, and to about 0.03 electron. In our tests an imbalance of under 0.2 electron followed the gradient poorly.", "Where the asymmetry is near 1, Vzz's sign and axis say little.", "The remaining notes are on the crystal's structure and ground state.", "The crystal lies 9 meV per atom above another structure of this formula, one from the Materials Project in space group Fddd."]}, "run_times": {"this_property": ["r²SCAN+rVV10 single point with electric field gradients (14 atoms, 108 k-points): 34 s on 4 vCPUs (AMD EPYC).", "r²SCAN+rVV10 single point (14 atoms, 108 k-points): 49 s on 4 vCPUs (AMD EPYC).", "Together these used 5.5 vCPU-minutes."]}}